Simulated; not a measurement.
{"formula": "Mn4Fe3Ga2", "space_group": "P-1", "property": "magnetic moments under pressure", "method": {"name": "r²SCAN, from cells of slightly less and more volume with the shape and atoms relaxed, at 0 K", "program": "dft", "known_error": "In our tests of r²SCAN on three strongly magnetic metals, the net moment's fall with pressure was within 12% of the measured one in two of them, but three times too small in YFe₂, and in 29 crystals whose d ln m/d ln V was 1 or more, another meta-GGA found no magnetic order in half, and typically differed by a factor of two in the rest."}, "notes": ["r²SCAN can give V, Cr or Mn moments that are too large, or that the real metal lacks, and may then make it far too soft. In one test, on ten metals in which a third or more of the atoms were of those elements and had at least 1 μB, three bulk moduli were 24 to 43% below the measured ones, and the rest within 18%.", "The remaining notes are on the crystal's structure and ground state.", "r²SCAN puts the magnetic metals Cr, Fe and Co too low in energy beside many of their compounds, so one that has been made can seem unstable, most of all where that element is among its competing phases.", "r²SCAN can give a metal moments that are too large, or that the real one lacks, and can choose the wrong order.", "r²SCAN's large moments on Mn made several metals' volumes over 5% too large in our tests."], "structure": {"cell": {"a": 5.309, "b": 6.879, "c": 7.163, "alpha": 84.02, "beta": 76.13, "gamma": 71.33}, "sites": [["Mn", "2i", 0.0271, 0.1712, 0.0543], ["Mn", "2i", 0.187, 0.1758, 0.401], ["Mn", "2i", 0.3623, 0.1674, 0.7152], ["Mn", "2i", 0.4063, 0.5028, 0.8432], ["Fe", "2i", 0.1609, 0.8379, 0.2679], ["Fe", "2i", 0.268, 0.5113, 0.4938], ["Fe", "2i", 0.4784, 0.8448, 0.9478], ["Ga", "2i", 0.0797, 0.5106, 0.1907], ["Ga", "2i", 0.3015, 0.8364, 0.6144]], "relaxed_in": "r²SCAN", "starting_structure": "a calculated one from the Alexandria database"}, "values": {"log_moment_slope_with_log_volume": 0.74, "hydrostatic_bulk_modulus_GPa": 104}, "ground_state": {"method": "r²SCAN", "program": "dft", "energy_above_hull_meV_per_atom": 83, "magnetic_order": "antiferromagnetic"}, "notes_on_the_results": {"notes": ["With 2% less and more volume (steps of 0.02 in ln V), and the shape and atoms relaxed, in the same magnetic order, the pressure changes by +2.15 and −2.00 GPa, which is a bulk modulus of 104 GPa. Each 1% of volume changes a by 0.39%, b by 0.41% and c by 0.23%, and the angles too.", "The integral of the spin density's size, which is 2.62 μB per atom, changes by −1.52% when squeezed and by +1.43% when stretched, so d ln m/d ln V is 0.74."]}, "run_times": {"this_property": ["r²SCAN relaxation in a fixed cell, 11 runs (36 atoms, 216 k-points, spin-polarised): from 2.1 min to 10 min (both of those: 4 steps) on 16 vCPUs, summing to 48 min."]}}